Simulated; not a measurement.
{"step": "SiH2Cl2* → SiH2Cl* + Cl*", "face": "Rh(211)", "about": "Part of a network of reactions for the thermal atomic layer deposition of Rh on itself. The slab was cut from the crystal at rev-vdW-DF2's lattice (a = 3.811 Å), and is 8.4 Å thick, with its lowest 50% of atoms held. It has (111) terraces three atoms wide, between (100) steps. In rev-vdW-DF2's tests of this slab with Cl, CO and an adatom, a finer k-mesh than the energies' moved an energy of adsorption by up to 0.02 eV (1.3%), a wider cell (where the site was the same) by 0.006 eV (0.4%), and more held layers by 0.03 eV (1.7%), where the percentages are of those energies' mean size. The clean slab has no moment in rev-vdW-DF2, but r²SCAN+rVV10 has a magnetic state that is 2 meV an atom lower, which isn't used.", "method": "Plane-wave PAW DFT in our DFT code. rev-vdW-DF2 made the structures and vibrations, from starts that learned potentials proposed, and r²SCAN+rVV10, optB88-vdW and RPBE are single points on those structures. optB88-vdW is close kin to rev-vdW-DF2, so their agreement shows little, and RPBE has no dispersion, so it binds large fragments too weakly. A star marks what is adsorbed. Each fragment is alone in its cell on a clean face, where a film that grows is crowded and rough. Energies are electronic, with no zero-point energy unless they say so. The slab is Rh72, with its lowest 36 atoms held, in a cell of 1.07 nm² by 27.5 Å, with a dipole correction. Its k-mesh is 2×2 shifted for structures and 3×3 for energies, which are extrapolated from a Gaussian smearing of 0.2 eV. Each energy had a search for lower electronic states. rev-vdW-DF2's also tested for a magnet, and the other methods have spin only where it found one. Wavenumbers are with the slab held still, so by the reduced mass the stretch of a bond to one of its atoms is too low, by up to about half where that atom is much the lighter. Reactants and products are each at their lowest found, and apart, from runs that aren't among those timed here. For a metal complex that any cycle doses, a whole silane, H2, O2, O3 and N2O, that is only among the forms in which it lands from the gas. Free molecules and solids were relaxed in rev-vdW-DF2 too, in cells and meshes of their own, and each method has one cutoff for them and the slab. Atoms count as bonded within 1.22 times the sum of their covalent radii plus 0.1 Å, and hollows of different stacking aren't told apart.", "search": "The learned potential PET-MAD began 18 scans and 40 guesses with the bonds half made, and refined the lowest. Another learned potential climbed from 32 copies of the lowest tops. DFT tried 3 of the lowest paths, and a lower one may exist. Moves between sites and conformers are taken to be faster than the step. One calculator jumped between all these structures, which is the likely cause of any warning on its trajectory's energy.", "known_errors": ["Against 15 barriers of small molecules on Ru, Rh, Ir and NiAl, derived from measurements (three are those of functionals that match molecular beams, one of them RPBE), the mean absolute error was 0.41 eV (46% of the mean size) in rev-vdW-DF2, 0.50 (55%) in r²SCAN+rVV10, 0.35 (39%) in optB88-vdW and 0.16 (18%) in RPBE. On average rev-vdW-DF2 put the 7 from the gas 0.56 eV (77%) too low, the 5 splittings on the surface 0.29 eV (31%) too low and the 3 recombinations 0.28 eV (22%) too high. In rev-vdW-DF2, 29 differences between them of over 0.2 eV (0.87 on average) were 58% off, and 86% had the right sign. So rev-vdW-DF2 missed our pass mark (0.2 eV and 25%, with differences under 50% off and 85% right in sign). RPBE met it. Trends between faces are barely tested. No measured case had a halogen, a precursor or a large ligand, or was on Mo or a silicide.", "A random 162 steps were searched again on PET-MAD alone, about three times as hard and from another seed. In rev-vdW-DF2 its top was over 0.1 eV lower (about 14% of a typical barrier) in 24, and that much higher in 11. Only 10 of the lower ones were converged saddles that lead to the products, and those were at most 0.5 eV lower.", "As a test of the program alone, VASP made r²SCAN+rVV10 single points on the same structures for 1099 steps of smaller fragments without spin. Its barriers differed from our DFT code's by a mean 0.004 eV (0.6% of their mean size), and by at most 0.03."], "outcome": "The top is a saddle that was converged on DFT's forces, with a negative curvature along its mode. DFT relaxations from its two sides gave the structures before and after it. Those could stop at 0.05 eV/Å, so either may be a shelf and no true minimum. The saddle's mode hardly changes the reacting Si–Cl distance, so it's mainly another motion, such as a turn, a slide or an approach to the slab.", "top_above_the_reactants_eV": {"rev-vdW-DF2": 0.04, "r²SCAN+rVV10": 0.03, "optB88-vdW": 0.07, "RPBE": 0.07, "range": "0.04 eV, of values near zero (0.04 eV without RPBE)"}, "top_above_the_free_molecule_eV": {"rev-vdW-DF2": -0.84, "r²SCAN+rVV10": -1.08, "optB88-vdW": -0.86, "RPBE": 0.19, "range": "1.27 eV, 171% of their mean size (0.24 eV without RPBE)", "signs": "differ, but only by RPBE's"}, "reaction_energy_eV": {"rev-vdW-DF2": -2.21, "r²SCAN+rVV10": -2.47, "optB88-vdW": -2.05, "RPBE": -2.17, "range": "0.42 eV, 19% of their mean size (0.42 eV without RPBE)", "signs": "agree"}, "rates": {"about": "By transition-state theory, at kT/h over the highest in free energy of the top and the two sides, with no tunnelling, diffusion or count of equivalent paths. Where two fragments meet, a constant is per site, and is to be multiplied by both coverages. The adsorbate's atoms vibrate harmonically on a rigid slab, with imaginary modes and those under 50 cm⁻¹ raised to that, which understates the entropy of what is loosely bound.", "°C": [200, 300, 400], "forward": {"rev-vdW-DF2_zero_point_change_to_the_top_eV": -0.02, "rev-vdW-DF2_prefactor_over_the_top_at_300_°C_per_s": "2.9e+12", "log10_rate_constant_per_s": {"rev-vdW-DF2": [12.2, 12.3, 12.3], "r²SCAN+rVV10": [12.4, 12.4, 12.4], "optB88-vdW": [11.9, 12.1, 12.1], "RPBE": [11.9, 12.1, 12.1], "range": [0.5, 0.3, 0.3], "range_without_RPBE": [0.5, 0.3, 0.3]}}, "backward": {"rev-vdW-DF2_zero_point_change_to_the_top_eV": 0.05, "rev-vdW-DF2_prefactor_over_the_top_at_300_°C_per_s": "6.2e+12", "log10_rate_constant_per_s": {"rev-vdW-DF2": [-11.7, -7.5, -4.5], "r²SCAN+rVV10": [-14.3, -9.6, -6.3], "optB88-vdW": [-10.2, -6.2, -3.4], "RPBE": [-11.5, -7.3, -4.3], "range": [4.1, 3.4, 2.9], "range_without_RPBE": [4.1, 3.4, 2.9]}}, "from_the_gas": {"about": "Of an ideal gas that is trapped at every collision, and then either leaves or takes this step, on 15 sites a nm².", "collisions_per_site_and_s_at_10_Pa": [8000.0, 7300.0, 6700.0], "log10_chance_per_collision": {"rev-vdW-DF2": [0.0, 0.0, 0.0], "r²SCAN+rVV10": [0.0, 0.0, 0.0], "optB88-vdW": [0.0, 0.0, 0.0], "RPBE": [-6.1, -5.6, -5.2], "range": [6.1, 5.6, 5.2], "range_without_RPBE": [0.0, 0.0, 0.0]}}}, "in_rev-vdW-DF2": {"apart": {"SiH2Cl2*": "Cl to 1 Rh (×2)", "Cl*": "Cl to 2 Rh", "SiH2Cl*": "Si to 3 Rh; H to 1 Rh; Cl to 1 Rh"}, "along_the_path": {"before": {"eV_against_the_top_on_the_structures_mesh": -0.04, "parting_Si2–Cl5_Å": 2.09, "bonded": "Cl to 1 Rh (×2)"}, "top": {"eV_against_the_top_on_the_structures_mesh": 0.0, "parting_Si2–Cl5_Å": 2.12, "bonded": "Cl to 1 Rh (×2); Si to 1 Rh"}, "after": {"eV_against_the_top_on_the_structures_mesh": -3.79, "parting_Si2–Cl5_Å": 3.69, "bonded": "Cl to 2 Rh (×2); Si to 5 Rh; H to 3 Rh"}}, "at_the_top": {"bonds_to_the_slab_Å": {"Cl1–Rh(s)": [2.46], "Si2–Rh(s)": [2.93], "Cl5–Rh(s)": [2.51]}, "own_bonds_Å": {"Cl1–Si2": 2.11, "Si2–H3": 1.49, "Si2–H4": 1.49, "Si2–Cl5": 2.12}, "bader_charge_e": 0.02, "bader_charges_e": {"Cl1": -0.68, "Si2": 2.6, "H3": -0.6, "H4": -0.63, "Cl5": -0.68}, "work_function_eV": {"clean": 5.15, "with_it": 4.57}, "d_band_centre_of_the_bonded_atoms_when_clean_eV": -1.6, "largest_move_of_a_slab_atom_Å": 0.06, "wavenumbers_cm-1": "73i 27 33 49 114 141 166 411 462 471 572 793 861 2051 2158", "structure_Å": "Cl1 0.00 0.00 2.38; Si2 -0.99 1.86 2.40; H3 -0.48 2.81 1.36; H4 -0.72 2.32 3.79; Cl5 -3.09 1.58 2.44; Rh(s) -0.43 -0.62 0.04; Rh(s) -2.53 1.07 0.04"}}, "notes": ["SiH2Cl2* is taken as it lands from the gas, with no full bond from its Si to the slab. A form with one may be much lower, and may be the one in which it lands on another face.", "Past the top further bonds part, to give SiH* + 2 Cl* + H*, so the path doesn't end at the equation's products, and any backward rate follows only from detailed balance.", "In RPBE the reactant lies above the free molecule at this structure, so that method's rates here mean little."], "doubts": ["Some of these results are doubtful; see the notes after them."], "notes_on_the_results": {"doubts": ["On PET-MAD the molecule broke as it landed in 108 of 112 tries, so it probably also has a faster way to split than this one."]}, "run_times": ["a search for a fragment's poses with the learned potential PET-MAD (77 atoms): 849 s on 16 vCPUs (AMD EPYC).", "a search for a step's saddles with the learned potential PET-MAD (77 atoms): 1,169 s on 16 vCPUs (AMD EPYC).", "rev-vdW-DF2 search for a saddle and its ends in our DFT code, with the learned potential PET-MAD choosing the steps, 2 runs (77 atoms): 1,182 to 3,903 s each on 16 vCPUs (Intel Xeon).", "rev-vdW-DF2 relaxation of a slab in our DFT code (72 atoms): 34 s on 16 vCPUs (AMD EPYC).", "rev-vdW-DF2 single point on a slab in our DFT code, with a search for lower electronic states, 3 runs (72 to 77 atoms): 21 to 548 s each on 16 vCPUs (AMD EPYC, Intel Xeon).", "r²SCAN+rVV10 single point on a slab in our DFT code, with a search for lower electronic states, 2 runs (72 to 77 atoms): 139 to 200 s each on 16 vCPUs (AMD EPYC).", "optB88-vdW single point on a slab in our DFT code, with a search for lower electronic states, 2 runs (72 to 77 atoms): 38 to 87 s each on 16 vCPUs (AMD EPYC).", "RPBE single point on a slab in our DFT code, with a search for lower electronic states, 2 runs (72 to 77 atoms): 29 to 58 s each on 16 vCPUs (AMD EPYC).", "searches for saddles and their ends with a learned potential, and not DFT (77 atoms): 28 s on one shared H100.", "rev-vdW-DF2 force constants of an adsorbate by finite differences in our DFT code (77 atoms): 2,292 s on 16 vCPUs (Intel Xeon)."]}